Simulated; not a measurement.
{"formula": "BeSiP2", "space_group": "I-42d", "property": "relaxed structure and formation energy", "method": {"name": "r²SCAN", "program": "dft", "known_error": "On compounds other than oxides and halides in our tests, it missed measured formation enthalpies by 0.06 eV per atom and volumes by 1.6% on average. Its competing phases and elements may have used any of our builds. Put on one zero, their energies agreed within 0.13 meV per atom in nine of ten, but about one magnetic run in fifty ended in another state."}, "notes": ["A learned potential took the relaxation's first steps, and DFT finished it. No distortion of lower symmetry was looked for, except any that an order of spins or orbitals brings, so the crystal may be unstable against one.", "The hull is built from a list of measured and predicted phases of these elements, in the same method. Most of those were relaxed by a learned potential and then loosely by DFT, which in a few left the potential's cell as it was.", "The formation energy is relative to hcp Be, diamond Si and black P (measured enthalpies usually start from red P or else from white P, which lies higher).", "Our list of phases has no other structure of this formula, so none was compared.", "The relaxed crystal is itself among the listed phases, one from the Materials Project.", "The gap in r²SCAN is typically 20 to 30% too narrow, by our tests."], "values": {"formation_energy_eV_per_atom": -0.453, "energy_above_hull_meV_per_atom": 0, "cohesive_energy_eV_per_atom": 4.26, "band_gap_eV": 1.46, "gap_is_direct": true, "least_direct_gap_eV": 1.46, "density_g_per_cm3": 2.46, "volume_Å3_per_atom": 16.69, "magnetic_order": "none", "dimensions_of_bonding": 3, "is_polar": false, "nearest_neighbours_Å": {"Be–P": 2.17, "Si–P": 2.25}, "neighbours": {"Be": "4 P at 2.17 Å [BeP₄ tetrahedron]", "Si": "4 P at 2.25 Å [SiP₄ tetrahedron]", "P": "2 Be at 2.17 Å and 2 Si at 2.25 Å"}, "shortest_distances_of_other_pairs_Å": {"Be–Be": 3.61, "Be–Si": 3.61, "Si–Si": 3.61}, "lowest_mixture_of_other_formulas": [{"formula": "BeP2", "space_group": "C2/c", "share_of_atoms": 0.75, "formation_energy_eV_per_atom": -0.401, "structure_is_from": "the Materials Project"}, {"formula": "Si", "share_of_atoms": 0.25}], "energy_above_that_mixture_meV_per_atom": -153}, "structure": {"cell": {"a": 5.117, "c": 10.201}, "sites": [["Be", "4a", 0, 0, 0], ["Si", "4b", 0, 0, 0.5], ["P", "8d", 0.2367, 0.25, 0.125]], "relaxed_in": "r²SCAN", "before_relaxation": {"source": "a calculated one from the Alexandria database", "space_group": "I-42d", "cell": {"a": 5.128, "c": 10.235}, "sites": [["Be", "4a", 0, 0, 0], ["Si", "4b", 0, 0, 0.5], ["P", "8d", 0.2346, 0.25, 0.125]]}}, "notes_on_the_results": {"notes": ["Through its 4 P, Be shares corners with 4 Be (Be–P–Be 112°) and 8 Si. Through its 4 P, Si shares corners with 8 Be and 4 Si (Si–P–Si 107°).", "No moments survive from a start with parallel spins.", "The band gap is direct, at Γ."]}, "run_times": {"relaxation_and_ground_state": ["The learned potential PET-MAD, first guess at the structure, which DFT may not use (8 atoms): 12 s on 4 vCPUs (AMD EPYC).", "r²SCAN single point, 2 runs (8 atoms): 4 s (288 k-points) and 5 s (75 k-points, spin-polarised) on 4 vCPUs (AMD EPYC 9R45).", "r²SCAN relaxation (8 atoms, 75 k-points, 5 steps): 10 s on 4 vCPUs (Intel Xeon Platinum 8488C).", "r²SCAN single point with band energies, 4 runs (8 atoms, 75 k-points): from 3 s (bands at 14 k-points) to 7 s (bands at 55 k-points) on 4 vCPUs, summing to 20 s.", "Together these used 3.4 vCPU-minutes."]}}